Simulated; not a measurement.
{"formula": "CaSc3Ag4", "space_group": "P4/mmm", "property": "optical response and colour of a metal", "method": {"name": "r²SCAN", "program": "dft", "known_error": "In our tests on 21 metals, its reflectance near 633 nm missed the measured one by 4 percentage points in the median, but by 19 to 28 in copper, TiN and AuAl₂, and in an earlier test by 38 in VN."}, "notes": ["The spectrum is that of independent particles, without local fields or spin–orbit coupling. The free electrons' damping isn't calculated, but taken as 0.1 eV. The transitions between bands are smeared by 0.1 eV, and their lifetimes, which would smooth peaks and dips, are left out.", "A reflectance is a flat surface's at normal incidence, and the colour is that of its mirror reflection in daylight. They and ε are means over polarisations. The film is free-standing and has that mean ε, and the sunlight is AM1.5G. The sphere is far smaller than the wavelength, and a value for a range is a mean over photon energy.", "r²SCAN puts the filled d bands of Ag too high, so any transitions from them begin too low, in a true metal by some tenths of an eV.", "The lowest plasmon is taken as the first energy at which ε₁ rises through zero with an ε₂ under 2, or under 5 if that zero is sharp. The strongest peak of energy loss can lie far higher. Over 8 eV ε₁ often grazes zero, so the plasmon can be many eV wide, and another zero could have counted. Its energy hasn't been tested against measurement."], "values": {"unscreened_plasma_energy_of_free_electrons_eV": 4.94, "polarisation_of_plasmon_and_onset": "none, as they are those of the mean ε", "lowest_plasmon_eV": 11.1, "interband_onset_eV": null, "reflectance_percent": {"450 nm": 38, "550 nm": 44, "633 nm": 49, "650 nm": 50}, "permittivity_at_633_nm": {"ε1": -3.2, "ε2": 8.5}, "interband_ε2": {"0.5 eV": 60, "0.75 eV": 18, "1 eV": 10, "1.25 eV": 6.2, "1.5 eV": 6.4, "2 eV": 8.0, "3 eV": 6.1, "5 eV": 5.9}, "plasmonic_quality_−ε1/ε2_at_633_nm": 0.37, "colour_CIELAB": {"L*": 72, "a*": 3, "b*": 8, "C*": 9}, "sunlight_absorbed_by_an_opaque_piece_percent": 39, "daylight_through_a_10_nm_film_percent": 48, "width_of_hyperbolic_range_eV": 0.0, "absorption_of_a_small_sphere_in_water_um2_per_um3": {"400 to 700 nm": 32, "700 to 1350 nm": 10}, "mean_interband_ε2_from_800_to_2500_nm": 15}, "structure": {"cell": {"a": 4.903, "c": 6.973}, "sites": [["Ca", "1a", 0, 0, 0], ["Sc", "1b", 0, 0, 0.5], ["Sc", "1c", 0.5, 0.5, 0], ["Sc", "1d", 0.5, 0.5, 0.5], ["Ag", "4i", 0, 0.5, 0.2692]], "relaxed_in": "r²SCAN", "starting_structure": "a calculated one from the Alexandria database"}, "ground_state": {"method": "r²SCAN", "program": "dft", "energy_above_hull_meV_per_atom": 37, "magnetic_order": "none"}, "notes_on_the_results": {"notes": ["The mean ε₁ first rises through zero at 3.02 eV, but with an ε₂ of 6.1 that is too damped to count as a plasmon. The lowest zero that is sharp, or has little loss, is the plasmon at 11.10 eV.", "Up to 8 eV, the mean ε₂ of the transitions between bands has local peaks of 8.2 at 1.9 eV and 7.1 at 5.8 eV. It is already over 1 at 0.3 eV, the lowest energy that is looked at, so no onset is given. A clear window, in which it stays under 1 just above the plasmon, is looked for only where the plasmon lies under 5 eV.", "At 633 nm, depending on the polarisation, it reflects 48% across c and 51% along c, a contrast of 3 points.", "The absorption of a small sphere of it in water has no strong, clear peak between 0.5 and 5 eV. The sphere's plasmon needs ε₁ near −3.5 and a small ε₂.", "From 5.84 eV to 6.04 eV, ε₁ is negative for one polarisation and positive for another, and that is the widest of several such stretches. But to count as hyperbolic it has to be larger in size than ε₂ in both, and no such range is 0.05 eV wide. Within that stretch it comes nearest at 5.99 eV, where ε is −0.56 + 6.5i across c and 0.70 + 7.8i along c."]}, "run_times": {"this_property": ["r²SCAN single point with independent-particle optics (8 atoms, 392 k-points, 196-point k-mesh for the optics, 130 bands, k·p interpolation between the k-points): 70 s on 4 vCPUs (AMD EPYC)."]}}